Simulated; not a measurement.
{"formula": "RbNaAl2Br8", "space_group": "R-3", "property": "band gap", "method": {"name": "HSE06, without phonons or spin–orbit coupling, but for the values that name the coupling", "program": "dft"}, "notes": ["HSE06's band edges were sought on its k-mesh, at points where the ground state's bands lie at or near their edges, and where its own levels pointed to a narrower gap. So a place that symmetry doesn't fix is usually taken from those bands, and is only rough.", "The change that spin–orbit coupling makes to the gap is from HSE06 made self-consistent with it.", "Coordinates of k are in the reciprocal axes of the conventional cell."], "structure": {"cell": {"a": 6.745, "c": 28.759}, "sites": [["Rb", "3a", 0, 0, 0], ["Na", "3b", 0, 0, 0.5], ["Al", "6c", 0, 0, 0.2521], ["Br", "6c", 0, 0, 0.3322], ["Br", "18f", -0.0032, 0.3535, 0.4398]], "relaxed_in": "r²SCAN+rVV10", "starting_structure": "a calculated one from the Alexandria database"}, "values": {"band_gap_eV": 5.57, "gap_type": "indirect, but nearly direct", "valence_top_at": "near k = (0.19, 0.35, 1.14)", "conduction_bottom_at": "Γ", "least_direct_gap_eV": 5.59, "least_direct_gap_at": "Γ", "band_gap_with_spin_orbit_eV": 5.44, "gap_type_with_spin_orbit": "direct", "valence_top_with_spin_orbit_at": "Γ", "least_direct_gap_with_spin_orbit_eV": 5.44}, "ground_state": {"method": "r²SCAN+rVV10", "program": "dft", "energy_above_hull_meV_per_atom": 0, "band_gap_eV": 4.98, "magnetic_order": "none"}, "notes_on_the_results": {"on_the_method": {"known_error": "In our tests on ten ionic halides to which it gave 4 to 6 eV, HSE06 was 1.1 to 2.6 eV narrower than the measured band gap."}}, "run_times": {"this_property": ["HSE06 single point with band energies (12 atoms, 16 k-points, bands at 4 k-points): 10 s on 16 vCPUs (AMD EPYC).", "r²SCAN+SOC single point with band energies (12 atoms, 25 k-points, with a search for the band edges over many further k-points): 9 s on 16 vCPUs (Intel Xeon).", "HSE06+SOC single point with band energies (12 atoms, 16 k-points, bands at 2 k-points): 2.9 min on 16 vCPUs (Intel Xeon).", "r²SCAN single point, 2 runs (12 atoms): 9 s (32 k-points) and 16 s (108 k-points) on 4 vCPUs (Intel Xeon).", "r²SCAN single point with band energies (12 atoms, 32 k-points, bands at 50 k-points): 9 s on 16 vCPUs (Intel Xeon).", "r²SCAN single point with band energies (12 atoms, 32 k-points, bands at 33 k-points): 14 s on 4 vCPUs (Intel Xeon).", "Together these used 57 vCPU-minutes."]}}